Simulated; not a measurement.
{"material": "amorphous SiO₂/largely crystalline HfO₂ with an oxide layer of 50% Gd and 50% Sm", "family": "dipole layers between amorphous silica and largely crystalline hafnia", "design": {"dopant": "Sm", "codopant": "Gd", "share": 50}, "added_cations_1e14_per_cm2": {"Gd": 3.63, "Sm": 3.63}, "method": "Learned potentials made this structure. NEP89 quenched the two films, and PET-MAD relaxed them, and then, with every mass set to 25 u, melted the middle of the stack at 5000 K, held it at 3200 K for 4.5 ps, cooled it to 1400 K in 9 ps and then to 100 K, and relaxed it. r²SCAN in VASP at 420 eV (PAW, Γ point, dipole correction) then relaxed it for up to 12 steps, towards 0.12 eV/Å. Atoms tagged 0 stayed where the potentials put them, and those tagged 2 moved as one body. A threshold shift is the vacuum step of a blank, which is the same stack with a layer of HfO₂, less this stack's. The learned potential is poor for open 4f shells, so it melted Y in place of Gd, and only the DFT relaxation tells the two apart. There Gd is trivalent, with its 4f electrons held in the core, so their levels are left out of the gap. The learned potential is poor for open 4f shells, so it melted Y in place of Sm, and only the DFT relaxation tells the two apart. There Sm is trivalent, with its 4f electrons held in the core, so their levels are left out of the gap. Our DFT code has no PAW file of Eu, Gd or Yb with 4f in the core, so VASP calculated these cells. The undoped ones are our DFT code's.", "check_against_measurements": "This method missed its check: for six elements, differences between mean shifts were 0.32 V off, where 0.25 was allowed and predicting no change gives 0.44. That supports a large change's direction, and not its size. The other quantities are unchecked. Measured with Gd alone, in other stacks: about −0.35 V from a cap of unknown dose, though +0.11 V without the gate's silicon overlayer (Caraveo-Frescas et al., Applied Physics Letters, 2012). No measured shift was compared for Sm.", "limits": "There is no silicon channel, gate metal or fixed charge, and the layer was put at the interface by hand. The potentials have no explicit long-range electrostatics. PET-MAD's energies favour large dipoles more than r²SCAN's do, so it probably exaggerates differences between layers. The slab's free faces can set its gap. The melt's height is fixed by an assumed volume for each oxide, which the added thickness mostly repeats.", "note": "This is one small glass. Its step scatters from glass to glass by 0.6 to 1.2 V, depending on the layer, so only the mean of many is a prediction. A state's shares are of its weight inside VASP's PAW spheres, and another division would give other shares.", "caution": "Some of these results are doubtful; see the notes after them.", "zero_of_the_shifts": "The blank only adds HfO₂ to HfO₂, which should shift nothing, yet its vacuum step lies 0.26 ± 0.05 V from that of the stack with no layer, for an unknown cause. So the zero of these shifts is unsure by about that much, and those from the blank were mostly more negative than the measured ones.", "threshold_shift_of_all_cells_V": {"mean": -0.564, "standard_error": 0.083, "cells": 127, "mean_from_the_stack_with_no_layer": -0.296}, "r2SCAN": {"vacuum_step_hafnia_less_silica_eV": -1.269, "slab_gap_eV": 4.352, "highest_filled_state_shares": {"Si": 0.0, "O": 0.92, "Hf": 0.06, "Sm": 0.01, "Gd": 0.01}, "lowest_empty_state_shares": {"Si": 0.0, "O": 0.14, "Hf": 0.85, "Sm": 0.0, "Gd": 0.0}, "threshold_shift_V": -0.258, "largest_force_left_eV_per_angstrom": 0.129, "dopants": {"Gd": {"effective_coordination_number": 5.23, "oxygen_bond_angstrom": 2.314, "share_of_its_oxygens_on_Si": 0.7, "share_of_its_oxygens_on_Hf": 0.4}, "Sm": {"effective_coordination_number": 5.86, "oxygen_bond_angstrom": 2.358, "share_of_its_oxygens_on_Si": 0.3, "share_of_its_oxygens_on_Hf": 0.7}}, "Si_O_Si_bridges": 40, "oxygens_on_one_Si": 16, "O_O_bonds": 0}, "structure_from_the_learned_potentials": {"cell_angstrom": [10.5, 10.5, 29.0], "elements": "Si O O O O O O O O O Si O Si O O Si Si Si O O O O Si O O O O O Si O O Si O O O Si Si O O O O O O O O Si O Si O O Si Si Si O Si Si Si Si O O Si O O Si O O O Si O O Si O O O Hf Hf Hf O O Hf Hf O O O O Hf O O O Hf O O Hf O O O Hf O O Hf Hf Hf O Hf O O O O Hf O Hf O O O Hf Hf O O O O Hf O Hf O Hf O O O O Hf O O O O O O O Hf O O O O Hf Hf O Sm Gd Sm O O O O O Gd O O O Sm Sm Gd O O Gd O", "tags": "10111111100010110000100100100100111111000100100010111111100011001100011121121111111122221112121212122121122122222111212221212212122211211121122211111111111111111111", "positions_angstrom": [[5.079, 5.56, 12.026], [1.604, 3.578, 8.446], [8.887, 1.657, 9.519], [0.346, 2.775, 10.628], [5.013, 4.045, 12.617], [7.918, 9.813, 9.821], [6.656, 0.977, 11.699], [4.347, 5.794, 10.62], [5.327, 9.454, 10.428], [5.848, 6.997, 8.808], [1.526, 3.075, 6.913], [8.261, 9.441, 5.181], [7.842, 8.554, 13.689], [1.726, 1.472, 6.847], [8.233, 4.251, 12.449], [2.868, 6.704, 13.895], [8.939, 3.014, 5.828], [4.393, 4.19, 6.855], [9.164, 0.213, 7.304], [5.529, 4.785, 5.796], [1.724, 5.64, 13.47], [5.599, 0.946, 6.01], [9.341, 0.075, 5.687], [3.135, 6.653, 15.532], [7.541, 5.536, 7.366], [2.897, 3.779, 6.249], [3.212, 4.037, 15.302], [0.413, 10.182, 5.425], [8.28, 0.438, 8.625], [9.489, 6.541, 11.677], [4.138, 5.215, 8.087], [7.196, 8.347, 5.814], [0.334, 5.369, 9.77], [7.205, 8.994, 12.277], [0.359, 0.169, 9.679], [10.131, 1.35, 10.511], [1.245, 9.401, 9.293], [4.266, 6.515, 13.114], [1.435, 9.415, 7.665], [3.192, 10.084, 5.777], [8.231, 4.339, 5.124], [9.925, 0.79, 12.006], [5.116, 2.912, 7.55], [6.744, 0.899, 8.34], [8.578, 6.793, 9.385], [7.1, 5.345, 5.806], [7.702, 2.66, 6.851], [7.386, 6.855, 8.31], [2.682, 9.77, 9.989], [7.171, 6.848, 5.126], [1.2, 3.981, 9.961], [4.421, 6.376, 9.141], [4.834, 1.057, 15.837], [4.153, 2.023, 16.988], [4.11, 9.278, 9.367], [8.076, 5.807, 12.283], [6.776, 10.015, 11.031], [1.708, 10.411, 6.409], [7.702, 8.119, 7.343], [9.097, 1.572, 5.036], [3.766, 5.248, 16.229], [3.339, 5.076, 17.806], [4.488, 10.1, 8.006], [6.295, 1.896, 7.148], [0.472, 8.027, 9.831], [7.0, 8.479, 15.035], [5.653, 8.899, 5.831], [4.717, 10.113, 6.397], [10.487, 3.394, 6.338], [2.379, 4.126, 11.015], [10.03, 6.714, 10.096], [3.583, 7.747, 9.007], [4.691, 5.982, 23.964], [1.078, 6.046, 20.224], [5.07, 6.067, 18.676], [6.13, 9.485, 22.437], [10.211, 2.515, 18.543], [3.505, 2.721, 19.792], [2.102, 8.143, 13.834], [7.87, 0.685, 19.847], [2.346, 7.628, 19.792], [6.429, 9.415, 20.195], [6.391, 2.35, 20.367], [4.833, 10.004, 16.482], [2.249, 5.984, 23.913], [0.879, 2.484, 22.432], [9.941, 9.484, 23.964], [5.015, 0.735, 22.146], [3.62, 5.936, 20.113], [5.128, 2.25, 18.769], [8.99, 9.454, 20.05], [10.264, 7.734, 22.149], [5.406, 9.438, 18.393], [5.016, 7.733, 22.15], [10.203, 2.541, 16.384], [10.265, 4.235, 22.148], [8.164, 2.72, 16.115], [2.249, 2.484, 23.905], [8.997, 7.858, 18.005], [8.795, 4.232, 23.541], [6.132, 2.484, 22.442], [7.643, 4.184, 19.801], [9.941, 5.983, 23.964], [7.892, 7.683, 19.739], [6.2, 1.744, 15.314], [5.015, 4.232, 22.15], [2.291, 0.731, 21.95], [8.834, 5.834, 19.646], [0.88, 5.985, 22.438], [2.249, 9.487, 23.91], [3.543, 4.231, 23.538], [7.5, 2.486, 23.92], [7.543, 4.229, 21.957], [4.097, 0.26, 19.224], [2.295, 4.376, 19.755], [10.252, 0.726, 13.945], [7.543, 0.739, 21.957], [9.094, 0.822, 18.175], [7.542, 7.733, 21.956], [4.69, 9.483, 23.961], [3.543, 0.732, 23.536], [8.613, 1.693, 14.368], [6.129, 5.982, 22.44], [8.542, 3.732, 17.943], [3.544, 7.732, 23.539], [7.5, 9.487, 23.91], [5.929, 4.13, 18.586], [2.293, 4.235, 21.951], [1.432, 9.526, 20.172], [8.794, 7.733, 23.54], [9.943, 2.482, 23.961], [10.264, 0.733, 22.146], [1.294, 7.784, 18.073], [0.961, 10.409, 15.54], [4.69, 2.481, 23.964], [1.054, 2.537, 20.305], [9.386, 9.116, 13.881], [2.349, 0.912, 19.867], [7.5, 5.985, 23.912], [0.958, 4.132, 18.244], [6.39, 6.03, 20.289], [2.292, 7.733, 21.955], [0.88, 9.484, 22.436], [8.795, 0.733, 23.54], [1.2, 2.165, 13.906], [1.876, 2.16, 16.046], [7.452, 6.515, 15.958], [10.368, 9.538, 18.292], [7.612, 4.307, 15.28], [8.886, 2.509, 20.128], [6.583, 6.133, 11.745], [6.494, 0.772, 18.264], [5.313, 5.743, 16.486], [2.783, 9.34, 15.54], [3.986, 7.997, 18.635], [9.764, 6.38, 15.819], [1.325, 1.062, 18.141], [2.625, 3.613, 13.028], [10.342, 6.085, 17.938], [10.457, 7.052, 13.956], [3.566, 0.84, 14.819], [8.142, 6.81, 13.638], [6.903, 2.616, 13.078], [6.473, 7.584, 18.154]]}, "structure_after_r2SCAN": {"cell_angstrom": [10.5, 10.5, 29.0], "elements": "Si O O O O O O O O O Si O Si O O Si Si Si O O O O Si O O O O O Si O O Si O O O Si Si O O O O O O O O Si O Si O O Si Si Si O Si Si Si Si O O Si O O Si O O O Si O O Si O O O Hf Hf Hf O O Hf Hf O O O O Hf O O O Hf O O Hf O O O Hf O O Hf Hf Hf O Hf O O O O Hf O Hf O O O Hf Hf O O O O Hf O Hf O Hf O O O O Hf O O O O O O O Hf O O O O Hf Hf O Sm Gd Sm O O O O O Gd O O O Sm Sm Gd O O Gd O", "tags": "10111111100010110000100100100100111111000100100010111111100011001100011121121111111122221112121212122121122122222111212221212212122211211121122211111111111111111111", "positions_angstrom": [[5.247, 5.67, 11.973], [1.604, 3.578, 8.446], [8.888, 1.692, 9.465], [0.253, 2.964, 10.595], [5.192, 4.153, 12.55], [7.95, 9.815, 9.8], [6.68, 1.034, 11.607], [4.402, 5.84, 10.626], [5.341, 9.471, 10.411], [5.848, 6.997, 8.808], [1.526, 3.075, 6.913], [8.261, 9.441, 5.181], [7.947, 8.706, 13.595], [1.726, 1.472, 6.847], [8.404, 4.374, 12.444], [3.048, 6.936, 13.704], [8.939, 3.014, 5.828], [4.393, 4.19, 6.855], [9.164, 0.213, 7.304], [5.529, 4.785, 5.796], [1.933, 5.857, 13.258], [5.599, 0.946, 6.01], [9.341, 0.075, 5.687], [3.214, 6.962, 15.37], [7.541, 5.536, 7.366], [2.897, 3.779, 6.249], [3.35, 4.37, 15.188], [0.413, 10.182, 5.425], [8.28, 0.438, 8.625], [9.594, 6.649, 11.619], [4.138, 5.215, 8.087], [7.196, 8.347, 5.814], [0.421, 5.514, 9.675], [7.209, 9.051, 12.217], [0.468, 0.344, 9.673], [10.137, 1.489, 10.467], [1.264, 9.51, 9.292], [4.507, 6.671, 13.065], [1.435, 9.415, 7.665], [3.192, 10.084, 5.777], [8.231, 4.339, 5.124], [9.9, 0.954, 11.962], [5.116, 2.912, 7.55], [6.744, 0.899, 8.34], [8.605, 6.813, 9.354], [7.1, 5.345, 5.806], [7.702, 2.66, 6.851], [7.386, 6.855, 8.31], [2.71, 9.803, 9.997], [7.171, 6.848, 5.126], [1.192, 4.088, 9.908], [4.418, 6.385, 9.131], [4.893, 1.318, 15.666], [4.29, 2.324, 16.826], [4.12, 9.283, 9.367], [8.2, 5.919, 12.256], [6.785, 10.057, 10.983], [1.708, 10.411, 6.409], [7.702, 8.119, 7.343], [9.097, 1.572, 5.036], [3.882, 5.597, 16.093], [3.437, 5.437, 17.666], [4.488, 10.1, 8.006], [6.295, 1.896, 7.148], [0.45, 8.172, 9.825], [7.19, 8.724, 14.991], [5.653, 8.899, 5.831], [4.717, 10.113, 6.397], [10.487, 3.394, 6.338], [2.436, 4.184, 10.878], [10.068, 6.82, 10.031], [3.579, 7.756, 9.007], [4.8, 6.33, 23.754], [1.194, 6.356, 19.999], [5.162, 6.436, 18.523], [6.239, 9.833, 22.227], [10.314, 2.845, 18.428], [3.592, 3.042, 19.606], [2.315, 8.394, 13.58], [7.94, 1.031, 19.641], [2.418, 7.979, 19.585], [6.512, 9.795, 20.025], [6.488, 2.699, 20.17], [4.898, 10.281, 16.33], [2.358, 6.332, 23.702], [0.988, 2.832, 22.222], [10.051, 9.832, 23.753], [5.124, 1.083, 21.936], [3.722, 6.29, 19.946], [5.219, 2.608, 18.598], [9.046, 9.806, 19.69], [10.373, 8.082, 21.939], [5.475, 9.788, 18.242], [5.125, 8.081, 21.94], [10.273, 2.884, 16.26], [10.374, 4.583, 21.938], [8.277, 2.924, 16.067], [2.358, 2.832, 23.695], [8.996, 8.045, 17.724], [8.904, 4.58, 23.331], [6.242, 2.832, 22.232], [7.755, 4.547, 19.627], [10.051, 6.331, 23.753], [7.985, 8.025, 19.533], [6.258, 1.956, 15.11], [5.124, 4.581, 21.939], [2.4, 1.08, 21.74], [8.932, 6.209, 19.588], [0.989, 6.333, 22.227], [2.358, 9.836, 23.7], [3.652, 4.58, 23.328], [7.609, 2.835, 23.709], [7.652, 4.577, 21.746], [4.18, 0.611, 19.048], [2.452, 4.71, 19.58], [10.313, 0.888, 13.882], [7.652, 1.087, 21.747], [9.082, 1.283, 17.906], [7.651, 8.082, 21.746], [4.799, 9.831, 23.751], [3.652, 1.08, 23.325], [8.709, 1.842, 14.374], [6.238, 6.331, 22.229], [8.762, 4.206, 17.834], [3.653, 8.08, 23.329], [7.609, 9.835, 23.7], [6.053, 4.476, 18.402], [2.402, 4.583, 21.741], [1.542, 9.85, 19.988], [8.903, 8.081, 23.33], [10.052, 2.83, 23.751], [10.373, 1.081, 21.935], [1.419, 8.115, 17.839], [0.905, 10.485, 15.507], [4.8, 2.829, 23.754], [1.148, 2.855, 20.134], [9.488, 9.289, 13.684], [2.427, 1.22, 19.684], [7.609, 6.333, 23.702], [1.201, 4.31, 18.017], [6.481, 6.372, 20.101], [2.401, 8.081, 21.745], [0.989, 9.832, 22.226], [8.904, 1.081, 23.33], [1.233, 2.287, 13.822], [1.971, 2.561, 15.994], [7.643, 6.772, 15.927], [10.4, 9.866, 17.766], [7.699, 4.504, 15.254], [8.97, 2.836, 19.965], [6.738, 6.206, 11.622], [6.562, 1.127, 18.077], [5.407, 6.115, 16.363], [2.85, 9.52, 15.422], [4.065, 8.354, 18.476], [9.992, 6.624, 15.608], [1.368, 1.366, 17.995], [2.8, 3.677, 12.907], [10.472, 6.284, 17.776], [10.636, 7.26, 13.732], [3.593, 1.111, 14.684], [8.23, 6.976, 13.562], [7.033, 2.702, 12.983], [6.528, 7.954, 18.028]]}, "notes_on_the_results": {"known_limit": "Where our DFT code holds a lanthanide's 4f shell in the core, it uses pslibrary's PAW files with an added f projector. That projector was set by agreement with VASP, so a repeat in VASP isn't wholly independent. "}, "run_times": ["melt and quench of 2 cells with the learned potential PET-MAD, 64 runs (164 atoms): 3,923 to 6,856 s each on 4 vCPUs (AMD EPYC).", "r²SCAN relaxation in VASP, 127 runs (164 atoms): 1,276 to 7,498 s each on 16 vCPUs (AMD EPYC, Intel Xeon).", "HSE06 single point in VASP, 4 runs (164 atoms): 1,474 to 2,266 s each on 16 vCPUs (AMD EPYC)."]}